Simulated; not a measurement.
{"film": "amorphous SrTiO₃", "gas": "HF", "bond": "Ti–O", "reaction": "Ti–O + HF → Ti–F + H–O", "method": "Plane-wave PAW DFT in VASP 6.6.1, at Γ, in fixed periodic cells with one molecule and no spin. The learned potential PET-MAD, with D3(BJ), proposed paths from each bond's roomiest sides, chose the bonds that DFT repeats, and chose the optimiser's steps. r²SCAN+rVV10 converged every minimum and saddle on its own forces at 400 eV, and relaxed down both sides of each saddle. Vibrations, and the energies that an outcome or a doubt quotes, are also at those settings. The other energies are single points at those structures, at 600 eV and with harder PAW datasets for most non-metals, in r²SCAN+rVV10, r²SCAN, rev-vdW-DF2 and PBE0-D3(BJ), of which the last three may prefer other structures. The top and the products were also tried as a triplet and with opposed spins, in r²SCAN+rVV10.", "cells": "The film is modelled by 6 periodic cells, with no surface, which were chosen from 8 for a low energy and a wide gap. First the learned potential PET-MAD-S 1.6 quenched them from the melt at a median of about 60 K/ps, with springs to keep hot anions from pairing. r²SCAN, in an earlier build of our DFT code, then aged each by keeping whichever of over 100 local disturbances lowered it, and r²SCAN+rVV10 relaxed it to zero stress. This record uses 3 of them, with their atoms relaxed again in VASP.", "atoms_in_a_cell": {"O": 63, "Sr": 21, "Ti": 21}, "check_against_measurements": "These reactions missed our check against the literature, which is thin, and covers only H₂O and H₂ at Si–O, Ge–O, Si–Si and Si–N. With zero-point energies, r²SCAN+rVV10's lowest energies of reaction were 0.5 to 1.6 eV under four measured enthalpies, in silica, a sodium silicate and amorphous silicon, with one sign right. That mean error of 1.1 eV, or 530% of their size, misses both our first mark of 35% and the looser 0.3 eV that replaced it. Looking afterwards, we found each measured value between our lowest and typical ones, so these quickly made cells' most strained bonds are probably weaker than those that such measurements see. Only two of three measured orders were right, as H₂ came out harder to free from silicon than from its nitride. Two barriers met their mark of 25% on average, which says little: H₂'s release from silicon was 36% too high, and SiO₂'s typical barrier for H₂O matched a value that a model only extrapolates from the growth of cracks.", "known_errors": "In 14 such reactions of small molecules, all four functionals put the top too low against CCSD(T), by 0.16 to 0.23 eV on average (12 to 18%). So their agreement doesn't bound the error, and a rate may be 10³ to 10⁴ times too high at 25 °C, though tunnelling would raise the true one. Their energies of reaction were 0.03 to 0.05 eV off (4 to 8%). At 26 bonds in films, none of them a sulphide or selenide, our second DFT code agreed in r²SCAN+rVV10 to about 0.01 eV (1 to 2%). So did a 2×2×2 mesh, but for In₂O₃ and silicon's Si–Si, where it was 0.05 to 0.08 eV higher (3 to 13%). The search can miss the molecule's lowest pose near a bond, which leaves a barrier too low. The rest is by the learned potential. In a cell twice as wide, tops moved by 0.05 eV on average (3%) and products by 0.08 eV (13%), mostly down. The choice of random bonds leaves a typical value unsure by about 0.2 eV (11% of a top, and 27% of an energy of reaction), and a lowest value depends on these cells' few most strained bonds. The search is less sure in a film with a metal. In three of six such cases, twice the effort found a top or products 0.3 to 0.4 eV lower (about half the lowest values' mean size). It moved medians by up to 0.4 eV (45% of their mean size) for H₂O, and by up to 1.9 eV (160%) for HBr in Al₂O₃, so a large molecule's typical values in a dense film mean little.", "definitions": "The molecule H–Y splits across one of the film's bonds M–X, to give M–Y and X–H. Here M is Ti, X is O, and Y is the molecule's F. At a metal, Y usually ends among several cations, of which M is only one and needn't be the nearest, so a film's different bonds can give much the same products. Energies over the free gas include the strain of making room in a cell of fixed volume, which a surface would spare, and which can outweigh the bonds' own energies in a dense film or for a large molecule. The molecule reacts alone, inside the film. A second molecule, a surface, a charge or a radical can lower the barrier greatly. Other reactions, as where H goes to an atom that isn't bonded to M, weren't searched, and may be easier or end lower. These products too may lie lower once they have moved further apart. The top is the path's highest saddle, and the barrier counts from the lowest minimum found before it, which is usually the intact molecule near the bond or bound to M. Its way through the film to that minimum isn't included, and may be the slower step. The potential also proposed other forms of the molecule and of the products near the path's two ends, and the ways between those and the path weren't followed. The energy of reaction is that of the products' lowest form found. Where the film relaxed lower once the gas was taken away, energies count from that. Rates are for one bond, by harmonic transition-state theory, with no tunnelling or back reaction. Only the molecule, M, X and X's own H vibrate, none more softly than 60 cm⁻¹. A prefactor goes with the barrier as given, and so holds the zero-point term. The rate at 1 bar is the rate once there times the chance that a molecule is there, in equilibrium with an ideal gas, and free energies have each gas at 1 bar. The film needn't last at these temperatures.", "search": "The cells have 318 such bonds. The potential searched 24 at random, and 24 more whose tops or products were their cell's lowest in a quicker look at the rest. At the random ones it found the molecule falling apart once it was put there at 12, the molecule splitting at another bond first at 7, products that didn't last at 4 and no path at 1. Those counts aren't DFT's.", "summary_eV": {"the lowest top over the free gas": {"note": "Of the 6 bonds studied, the molecule falls apart with no barrier once it's put there at 5 and splits at another bond first at 1. The lowest start with no barrier lies about 0.8 eV under the free gas, in r²SCAN+rVV10. By the potential, the molecule splits at another bond first at 7 of 24 random bonds, so it may have easier ways to react."}, "the barrier at the bond with the lowest top": {"note": "Of the 6 bonds studied, the molecule falls apart with no barrier once it's put there at 5 and splits at another bond first at 1. By the potential, the molecule splits at another bond first at 7 of 24 random bonds, so it may have easier ways to react."}, "the lowest energy of reaction": {"r²SCAN+rVV10": -2.25, "r²SCAN": -2.07, "rev-vdW-DF2": -1.92, "PBE0-D3(BJ)": -2.16, "note": "M and X stay bonded."}, "a typical top over the free gas": {"note": "Of the 3 typical bonds studied, the molecule falls apart with no barrier once it's put there at 2 and splits at another bond first at 1."}, "a typical barrier": {"note": "None is given at a metal, where it would mostly measure dragging a bound molecule from another cation to a crowded bond."}, "a typical energy of reaction": {"r²SCAN+rVV10": -1.07, "r²SCAN": -0.89, "rev-vdW-DF2": -0.77, "PBE0-D3(BJ)": -0.94, "note": "It's over 3 bonds. The potential found a path of this reaction's own at only 12 of 24 random bonds. M and X stay bonded at 3 of them."}}, "methods_agree_on": {"the sign of the lowest energy of reaction": true, "the sign of a typical energy of reaction": true, "the order of their energies of reaction": true}, "bonds": [{"cell": 1, "atoms_M_and_X": [89, 15], "chosen_for": "being typical", "outcome": "Once put beside the bond, the molecule falls apart with no barrier. It was let go from a structure that the potential had relaxed with the molecule held together, which is no minimum, and which r²SCAN+rVV10 at 400 eV puts about 0.1 eV over the free gas. The products' lowest form is 0.15 eV under the path's own end. M and X stay bonded in the products.", "over_the_free_gas_and_the_bare_film_eV": {"products": {"r²SCAN+rVV10": -0.82, "r²SCAN": -0.62, "rev-vdW-DF2": -0.51, "PBE0-D3(BJ)": -0.68}}, "r²SCAN+rVV10": {"zero-point_energies_to_add_eV": {"products": 0.11}, "bare_film": {"M's_neighbours_Å": "O 1.75, O 1.80, O 1.84, O 1.90", "X's_neighbours_Å": "Ti 1.80, Sr 2.44, Sr 2.45, Sr 2.77, Sr 3.11", "angles_at_X_from_M_degrees": [83, 86, 106, 120], "distances_Å": {"M–X": 1.8}, "Bader_charges": {"M": 2.15, "X": -1.31}, "gap_at_Γ_eV": {"r²SCAN+rVV10": 3.48, "PBE0-D3(BJ)": 5.5}}, "products": {"distances_Å": {"M–X": 2.02, "M–Y": 2.03, "Y–H": 3.49, "X–H": 0.98}, "Bader_charges": {"M": 2.24, "X": -1.35, "Y": -0.81, "H": 0.6}, "Y's_neighbours_Å": "Ti 2.03, Sr 2.41, Sr 2.50", "other_bonds_changed": {"made": {"O–Ti": 1, "O–Sr": 1, "Sr–F(Y)": 2}, "parted": {"O–Sr": 3}}, "gap_at_Γ_eV": {"r²SCAN+rVV10": 3.18, "PBE0-D3(BJ)": 5.21}}, "atoms_about_M_in_the_products_Å": "Ti(M) 0.00 0.00 0.00; O -0.29 0.89 -1.46; O -1.70 -0.62 0.48; O 0.31 1.23 1.40; O(X) 0.47 -1.91 -0.47; F(Y) 1.96 0.11 -0.53; H(H) -0.24 -2.59 -0.54; O 1.11 -1.29 2.41; Sr -0.73 -2.73 1.88; Sr -0.20 -1.82 -2.92; Ti -2.88 -1.83 -0.50; Sr 2.89 -1.88 0.66; Sr 1.99 1.49 -2.51; O 3.05 0.44 1.79; O -2.01 -3.36 -0.50; O 0.06 -4.23 -2.70", "rates": {"25 °C": {"free_energy_of_reaction_eV": -0.29}, "400 °C": {"free_energy_of_reaction_eV": 0.3}, "900 °C": {"free_energy_of_reaction_eV": 1.05}}}}, {"cell": 1, "atoms_M_and_X": [100, 10], "chosen_for": "a low top", "no_result": "r²SCAN+rVV10 gave no result here. The products fell back."}, {"cell": 2, "atoms_M_and_X": [87, 54], "chosen_for": "a low top", "outcome": "Once put beside the bond, the molecule falls apart with no barrier. It was let go from a structure that the potential had relaxed with the molecule held together, which is no minimum, and which r²SCAN+rVV10 at 400 eV puts about 0.8 eV under the free gas. M and X stay bonded in the products.", "over_the_free_gas_and_the_bare_film_eV": {"products": {"r²SCAN+rVV10": -1.66, "r²SCAN": -1.46, "rev-vdW-DF2": -1.4, "PBE0-D3(BJ)": -1.47}}, "r²SCAN+rVV10": {"zero-point_energies_to_add_eV": {"products": 0.1}, "bare_film": {"M's_neighbours_Å": "O 1.79, O 1.83, O 1.88, O 1.91, O 2.06", "X's_neighbours_Å": "Ti 1.79, Ti 1.93, Sr 3.01", "angles_at_X_from_M_degrees": [106, 157], "distances_Å": {"M–X": 1.79}, "Bader_charges": {"M": 2.21, "X": -1.16}, "gap_at_Γ_eV": {"r²SCAN+rVV10": 3.64, "PBE0-D3(BJ)": 5.65}}, "products": {"distances_Å": {"M–X": 2.01, "M–Y": 2.06, "Y–H": 2.31, "X–H": 1.0}, "Bader_charges": {"M": 2.28, "X": -1.31, "Y": -0.81, "H": 0.64}, "Y's_neighbours_Å": "Ti 2.06, Sr 2.47, Sr 2.80, Sr 3.04", "other_bonds_changed": {"made": {"Sr–F(Y)": 2}}, "gap_at_Γ_eV": {"r²SCAN+rVV10": 3.63, "PBE0-D3(BJ)": 5.66}}, "atoms_about_M_in_the_products_Å": "Ti(M) 0.00 0.00 0.00; O -0.68 0.17 -1.66; O -0.16 1.76 0.58; O 1.93 0.31 0.00; O(X) 0.03 -1.08 1.70; F(Y) -2.00 -0.21 0.43; O 0.72 -1.80 -0.72; H(H) -0.75 -0.84 2.27; Ti 1.47 2.60 -0.02; Ti 0.36 -2.96 0.99; Sr -2.17 -1.94 -1.34; Sr -2.15 2.03 -1.24; O 2.41 -2.27 1.32; O -1.42 -3.24 0.76; O -1.97 -0.79 3.57; O 0.98 -0.19 4.09; O -4.28 1.49 -0.09; O 0.50 -3.89 2.53; O -4.35 -1.67 -0.37; Sr -1.85 -3.22 3.24; Ti -0.55 -0.43 5.00", "rates": {"25 °C": {"free_energy_of_reaction_eV": -1.14}, "400 °C": {"free_energy_of_reaction_eV": -0.56}, "900 °C": {"free_energy_of_reaction_eV": 0.18}}}}, {"cell": 2, "atoms_M_and_X": [99, 48], "chosen_for": "a low top", "outcome": "Once put beside the bond, the molecule falls apart with no barrier. It was let go from a structure that the potential had relaxed with the molecule held together, which is no minimum, and which r²SCAN+rVV10 at 400 eV puts about 0.8 eV under the free gas. The products' lowest form is 0.08 eV under the path's own end. M and X stay bonded in the products.", "over_the_free_gas_and_the_bare_film_eV": {"products": {"r²SCAN+rVV10": -1.72, "r²SCAN": -1.55, "rev-vdW-DF2": -1.43, "PBE0-D3(BJ)": -1.66}}, "r²SCAN+rVV10": {"zero-point_energies_to_add_eV": {"products": 0.09}, "bare_film": {"M's_neighbours_Å": "O 1.80, O 1.83, O 1.89, O 1.92, O 2.20", "X's_neighbours_Å": "Ti 1.80, Sr 2.47, Sr 2.67, Sr 2.87", "angles_at_X_from_M_degrees": [100, 100, 106], "distances_Å": {"M–X": 1.8}, "Bader_charges": {"M": 2.22, "X": -1.27}, "gap_at_Γ_eV": {"r²SCAN+rVV10": 3.64, "PBE0-D3(BJ)": 5.65}}, "products": {"distances_Å": {"M–X": 1.99, "M–Y": 2.29, "Y–H": 3.19, "X–H": 0.97}, "Bader_charges": {"M": 2.3, "X": -1.33, "Y": -0.84, "H": 0.6}, "Y's_neighbours_Å": "Ti 2.29, Sr 2.39, Sr 2.49, Sr 2.63", "other_bonds_changed": {"made": {"Sr–F(Y)": 3}, "parted": {"O–Sr": 3, "O(X)–Sr": 1}}, "gap_at_Γ_eV": {"r²SCAN+rVV10": 3.52, "PBE0-D3(BJ)": 5.52}}, "atoms_about_M_in_the_products_Å": "Ti(M) 0.00 0.00 0.00; O -0.06 1.77 0.38; O 0.08 -0.77 1.69; O 1.80 -0.37 -0.40; O(X) -0.77 -1.42 -1.15; O -2.14 0.25 0.20; F(Y) 0.22 0.76 -2.15; H(H) -0.26 -2.25 -1.18; Ti -2.08 1.57 1.46; Sr -2.20 0.24 -2.43; Sr 1.37 2.74 -1.48; O -0.82 -3.64 0.95; Sr 2.35 -2.33 -2.16; Sr -2.64 -3.05 -0.57; O 1.75 -3.79 -0.33; O -0.52 -3.84 -2.00; O 0.61 -1.93 -3.94; Ti -0.90 -2.83 -3.58; Sr 1.43 0.35 -4.45; Ti 0.13 -4.70 -0.39; O -0.93 1.28 -4.69", "rates": {"25 °C": {"free_energy_of_reaction_eV": -1.21}, "400 °C": {"free_energy_of_reaction_eV": -0.64}, "900 °C": {"free_energy_of_reaction_eV": 0.08}}}}, {"cell": 2, "atoms_M_and_X": [102, 32], "chosen_for": "low products", "outcome": "Once put beside the bond, the molecule falls apart with no barrier. It was let go from a structure that the potential had relaxed with the molecule held together, which is no minimum, and which r²SCAN+rVV10 at 400 eV puts about 0.1 eV over the free gas. The products' lowest form is 0.34 eV under the path's own end. M and X stay bonded in the products.", "over_the_free_gas_and_the_bare_film_eV": {"products": {"r²SCAN+rVV10": -2.25, "r²SCAN": -2.07, "rev-vdW-DF2": -1.92, "PBE0-D3(BJ)": -2.16}}, "r²SCAN+rVV10": {"zero-point_energies_to_add_eV": {"products": 0.1}, "bare_film": {"M's_neighbours_Å": "O 1.77, O 1.84, O 1.96, O 1.98, O 1.98", "X's_neighbours_Å": "Ti 1.84, Sr 2.50, Sr 2.58, Sr 2.61, Sr 2.74", "angles_at_X_from_M_degrees": [89, 95, 105, 159], "distances_Å": {"M–X": 1.84}, "Bader_charges": {"M": 2.22, "X": -1.3}, "gap_at_Γ_eV": {"r²SCAN+rVV10": 3.64, "PBE0-D3(BJ)": 5.65}}, "products": {"distances_Å": {"M–X": 2.29, "M–Y": 2.11, "Y–H": 3.15, "X–H": 0.97}, "Bader_charges": {"M": 2.29, "X": -1.38, "Y": -0.84, "H": 0.59}, "Y's_neighbours_Å": "Ti 2.11, Sr 2.37, Sr 2.38", "other_bonds_changed": {"made": {"O–Sr": 1, "Sr–F(Y)": 2}, "parted": {"O–Ti": 1}}, "gap_at_Γ_eV": {"r²SCAN+rVV10": 3.66, "PBE0-D3(BJ)": 5.69}}, "atoms_about_M_in_the_products_Å": "Ti(M) 0.00 0.00 0.00; O 0.61 -1.38 0.96; O -0.15 -0.76 -1.66; O 1.63 0.96 0.03; O -1.89 -0.27 0.57; F(Y) -0.86 1.71 -0.89; O(X) -0.27 1.24 1.90; H(H) -1.09 0.76 2.10; Sr 1.55 -0.19 2.95; Sr -2.29 2.59 0.79; Sr 1.62 2.99 1.35; O -0.98 1.06 -3.81; Sr -0.16 3.10 -2.68; O 0.34 4.30 -0.44; O -3.09 1.39 2.95; O -0.58 4.16 2.18; Sr -0.77 2.46 4.23", "rates": {"25 °C": {"free_energy_of_reaction_eV": -1.74}, "400 °C": {"free_energy_of_reaction_eV": -1.17}, "900 °C": {"free_energy_of_reaction_eV": -0.44}}}}, {"cell": 3, "atoms_M_and_X": [102, 22], "chosen_for": "being typical", "outcome": "By DFT, the molecule splits at another bond first, so only these products are given, as DFT relaxed them from the potential's. M and X stay bonded in the products.", "over_the_free_gas_and_the_bare_film_eV": {"products": {"r²SCAN+rVV10": -1.44, "r²SCAN": -1.27, "rev-vdW-DF2": -1.17, "PBE0-D3(BJ)": -1.3}}, "r²SCAN+rVV10": {"zero-point_energies_to_add_eV": {"products": 0.08}, "bare_film": {"M's_neighbours_Å": "O 1.78, O 1.80, O 1.82, O 1.91", "X's_neighbours_Å": "Ti 1.78, Sr 2.42, Sr 2.45, Sr 2.67", "angles_at_X_from_M_degrees": [99, 108, 133], "distances_Å": {"M–X": 1.78}, "Bader_charges": {"M": 2.15, "X": -1.27}, "gap_at_Γ_eV": {"r²SCAN+rVV10": 3.28, "PBE0-D3(BJ)": 5.25}}, "products": {"distances_Å": {"M–X": 1.95, "M–Y": 2.26, "Y–H": 3.53, "X–H": 1.04}, "Bader_charges": {"M": 2.19, "X": -1.35, "Y": -0.85, "H": 0.62}, "Y's_neighbours_Å": "Ti 2.26, Sr 2.40, Sr 2.47, Sr 2.79", "other_bonds_changed": {"made": {"O–Sr": 1, "Sr–F(Y)": 3}, "parted": {"O–Sr": 1}}, "gap_at_Γ_eV": {"r²SCAN+rVV10": 3.38, "PBE0-D3(BJ)": 5.36}}, "atoms_about_M_in_the_products_Å": "Ti(M) 0.00 0.00 0.00; O 0.37 0.81 -1.52; O 1.19 -1.32 -0.15; O 0.47 0.97 1.55; O(X) -1.93 0.26 0.02; F(Y) -0.81 -1.64 1.32; H(H) -2.07 1.23 -0.30; Sr 1.79 -1.19 2.20; Sr -2.12 1.22 2.33; Sr -2.61 -2.17 -0.28; O -2.48 2.67 -0.47; O -2.48 -0.98 -2.55; O -1.05 -0.56 3.80; Sr -4.16 0.63 -1.44; Sr -1.08 -3.25 3.08; O -4.28 1.58 1.29; Ti -3.97 3.19 0.63", "rates": {"25 °C": {"free_energy_of_reaction_eV": -0.94}, "400 °C": {"free_energy_of_reaction_eV": -0.35}, "900 °C": {"free_energy_of_reaction_eV": 0.42}}}}, {"cell": 3, "atoms_M_and_X": [102, 54], "chosen_for": "being typical", "outcome": "Once put beside the bond, the molecule falls apart with no barrier. It was let go from a structure that the potential had relaxed with the molecule held together, which is no minimum, and which r²SCAN+rVV10 at 400 eV puts about 0.2 eV over the free gas. The products' lowest form is 0.12 eV under the path's own end. M and X stay bonded in the products.", "over_the_free_gas_and_the_bare_film_eV": {"products": {"r²SCAN+rVV10": -0.96, "r²SCAN": -0.78, "rev-vdW-DF2": -0.64, "PBE0-D3(BJ)": -0.86}}, "r²SCAN+rVV10": {"zero-point_energies_to_add_eV": {"products": 0.12}, "bare_film": {"M's_neighbours_Å": "O 1.78, O 1.80, O 1.82, O 1.91", "X's_neighbours_Å": "Ti 1.80, Sr 2.53, Sr 2.64, Sr 2.70", "angles_at_X_from_M_degrees": [109, 114, 124], "distances_Å": {"M–X": 1.8}, "Bader_charges": {"M": 2.15, "X": -1.32}, "gap_at_Γ_eV": {"r²SCAN+rVV10": 3.28, "PBE0-D3(BJ)": 5.25}}, "products": {"distances_Å": {"M–X": 2.0, "M–Y": 1.99, "Y–H": 3.37, "X–H": 0.98}, "Bader_charges": {"M": 2.23, "X": -1.32, "Y": -0.8, "H": 0.57}, "Y's_neighbours_Å": "Ti 1.99, Sr 2.46, Sr 2.64, Sr 3.00", "other_bonds_changed": {"made": {"Sr–F(Y)": 2}, "parted": {"O(X)–Sr": 1}}, "gap_at_Γ_eV": {"r²SCAN+rVV10": 3.31, "PBE0-D3(BJ)": 5.28}}, "atoms_about_M_in_the_products_Å": "Ti(M) 0.00 0.00 0.00; O -1.73 0.20 0.11; O 0.44 -1.62 0.71; O 0.65 1.12 1.43; F(Y) -0.15 -1.02 -1.70; O(X) 0.95 1.16 -1.32; H(H) 1.51 1.76 -0.78; Sr -2.43 -1.97 -0.78; O 3.27 0.80 0.40; Ti 2.44 2.03 1.40; Sr 3.08 0.09 -2.18; O 1.95 3.36 0.17; O -0.76 -3.70 -1.18; O -2.53 -0.65 -3.05; Sr 0.35 3.56 -1.88; Sr -0.18 -0.48 -4.10; O 1.69 -2.20 -3.19; O 2.65 3.31 -3.02", "rates": {"25 °C": {"free_energy_of_reaction_eV": -0.41}, "400 °C": {"free_energy_of_reaction_eV": 0.18}, "900 °C": {"free_energy_of_reaction_eV": 0.94}}}}], "run_times": ["r²SCAN+rVV10 relaxation of the film alone, in VASP, 3 runs (105 atoms): 381 to 503 s each on 16 vCPUs (AMD EPYC, Intel Xeon).", "a search for the reaction's paths with the learned potential PET-MAD and D3(BJ), 3 runs (107 atoms): 6,783 to 17,776 s each on 8 vCPUs (AMD EPYC, Intel Xeon).", "r²SCAN+rVV10 search for the saddle and its two sides, in VASP, with the learned potential PET-MAD choosing the steps, 7 runs (107 atoms): 1,146 to 5,103 s each on 16 vCPUs (AMD EPYC, Intel Xeon).", "r²SCAN+rVV10 relaxation of the products, in VASP, with the learned potential PET-MAD choosing the steps, 7 runs (107 atoms): 477 to 1,184 s each on 16 vCPUs (AMD EPYC, Intel Xeon).", "single points in r²SCAN+rVV10, then rev-vdW-DF2, then r²SCAN, then PBE0-D3(BJ), in VASP, 10 runs (2 to 107 atoms): 238 to 9,146 s each on 16 vCPUs (AMD EPYC, Intel Xeon).", "r²SCAN+rVV10 vibrations of the reacting atoms, by finite differences, in VASP, 12 runs (105 to 107 atoms): 1,223 to 3,918 s each on 16 vCPUs (AMD EPYC, Intel Xeon).", "r²SCAN+rVV10 single points with no spin, opposed spins and as a triplet, in VASP, 6 runs (107 atoms): 1,455 to 3,210 s each on 16 vCPUs (AMD EPYC).", "r²SCAN+rVV10 relaxation of the film once the gas is taken out, in VASP, with the learned potential PET-MAD choosing the steps, 6 runs (105 atoms): 656 to 1,950 s each on 16 vCPUs (AMD EPYC, Intel Xeon).", "r²SCAN+rVV10 relaxation and vibrations of the free gas, in VASP (2 atoms): 341 s on 16 vCPUs (Intel Xeon)."]}